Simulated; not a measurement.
{"formula": "ZrMn2", "space_group": "R-3m", "property": "magnetocrystalline anisotropy and orbital moments", "method": {"name": "r²SCAN with spin–orbit coupling, in the projected form, by second variation, summed by tetrahedra, without the spins' canting", "program": "dft", "known_error": "On 20 ferromagnetic metals in our tests, given their measured structures and orders, it had the measured easy direction for 16 and the anisotropy constant within a factor of two for 10, but another order can reverse its sign. r²SCAN has no unique form for spins that can tilt. On 60 random magnets with small cells, in the DFT code but with smearing, older PAW data and coarser k-meshes, the spin–orbit part in its multicollinear form, which we trust less, differed from the projected form's by a median of 21%, and had the other sign for 6."}, "notes": ["The remaining notes are on the crystal's structure and ground state.", "r²SCAN can give a metal moments that are too large, or that the real one lacks, and can choose the wrong order.", "r²SCAN's large moments on Mn made several metals' volumes over 5% too large in our tests."], "caution": "The crystal's structure or ground state is in some doubt; see the notes after the results.", "values": {"anisotropy_constant_MJ_per_m3": -1.27, "anisotropy_energy_meV_per_magnetic_atom": -0.2, "easy_plane_at_right_angles_to": "c", "direction_is_clear_of_the_k_point_error": true, "field_that_turns_it_out_of_the_plane_T": 6.3, "spin_magnetisation_T": 0.5, "orbital_moments_μB": {"spins along c": {"Zr": -0.014, "Mn1": 0.005, "Mn2": 0.004}, "spins along a": {"Zr": -0.021, "Mn1": 0.006, "Mn2": 0.002}}}, "structure": {"cell": {"a": 5.293, "c": 12.285}, "sites": [["Zr", "6c", 0, 0, 0.3745], ["Mn", "3a", 0, 0, 0], ["Mn", "9d", 0.5, 0, 0.5]], "relaxed_in": "r²SCAN", "starting_structure": "a calculated one from the Open Quantum Materials Database"}, "ground_state": {"method": "r²SCAN", "program": "dft", "energy_above_hull_meV_per_atom": 34, "magnetic_order": "ferrimagnetic"}, "notes_on_the_results": {"notes": ["In the calculated order, spins are opposed in all of the Mn1–Mn2 pairs at 2.55 Å and in none of the Mn2–Mn2 pairs at 2.65 Å. An element's sites are numbered as they come in the structure. The real crystal's pattern can be another.", "Spin–orbit coupling is added to the collinear state by second variation. In r²SCAN the spin moments within atomic spheres are Zr −0.64, Mn1 −3.22, Mn2 3.21 μB. The magnetic atoms are taken to be those of Mn1 and Mn2.", "The spins lie in the plane at right angles to c. Along c they cost 0.197 meV per magnetic atom more, so K = −1.27 MJ/m³, to within about 0.02 from the k-points and how they are summed.", "In meV per magnetic atom, the energy along a less that along c is made of −0.071 from spin–orbit coupling in second variation with smearing, +0.005 from removing the smearing and −0.131 from the dipolar fields between the atoms (without a sample's shape). Half the change in each element's spin–orbit energy is Zr +0.002, Mn −0.073. That splits what two elements cause together equally between them, and would add up to the first part if second order were exact.", "Orbital moments are means over a site's atoms, projected on orthogonalised (Löwdin) atomic orbitals, in second variation, and positive where parallel to the atom's spin.", "As a magnet it has no easy axis, and so no magnetic hardness.", "The dipolar part is summed over the spin density of the run without spin–orbit coupling. It leaves out each atom's field on itself, taking an atom to be all the points that lie nearest to it. With touching spheres as the atoms, it would be −0.133 meV per magnetic atom, in place of −0.131.", "In its projected form, r²SCAN sees the spin density only along the direction that is being tested, so a tilt of the spins away from that direction has no exchange field. Symmetry lets the spins cant when they lie along some of these directions. The projected form leaves out the energy of that canting, which can exceed the whole anisotropy, and reverse its sign.", "The finest k-mesh has 3,456 points. The directions' energies are summed on it by tetrahedra, which have no smearing but converge more slowly with the k-mesh. The density, the spin and orbital moments and the elements' shares have a Gaussian smearing of 0.1 eV. The PAW data and the cutoff, of 528 eV, are the defaults of the DFT code.", "The anisotropy is for 0 K, and includes the dipolar energy. We haven't tested the orbital moments against measurements. The anisotropy belongs to the distorted crystal, and can be quite different in space group Fd-3m, with which the relaxation began.", "The remaining notes are on the crystal's structure and ground state.", "The crystal's relaxation began in space group Fd-3m with 6 atoms in the primitive cell, and didn't keep that symmetry.", "The crystal lies 34 meV per atom above another structure of this formula, one from the Materials Project in space group P6_3/mmc."]}, "run_times": {"this_property": ["r²SCAN single point (6 atoms, 432 k-points, spin-polarised): 24 s on 4 vCPUs (Intel Xeon).", "NumPy and SciPy, dipolar sum over the spin density: 6 s on 4 vCPUs (Intel Xeon).", "r²SCAN single point with force-theorem magnetic anisotropy, continued from the converged state (6 atoms, 432 k-points, 3,456-point k-mesh for the non-self-consistent bands, spin-polarised): 4.3 min on 4 vCPUs (Intel Xeon).", "Together these used 19 vCPU-minutes."]}}